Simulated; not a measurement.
{"formula": "Zr3CoIr2Al3", "space_group": "P-62m", "property": "orbital make-up of the electronic states", "method": {"name": "r²SCAN, with Löwdin's projections of the states", "program": "our DFT code", "known_error": "In our tests on 61 crystals, our DFT code and VASP agreed within 0.05 eV on a centre and 1 point on a share nine times in ten, but another choice of orbitals often changes a share by 10 to 60% of itself, and typically moves a centre by 0.1 eV, or by 0.3 for an early metal's d and 0.7 for a metal's p."}, "notes": ["Our DFT code projects the states on free atoms' orbitals, made orthogonal by Löwdin's method, and our own script averages over energy, so counts and shares are approximate.", "A shell's centre is the mean energy of the middle 80% of its filled states, over all its element's atoms, and its marks are the means around their 10% and 90% points. Its count includes its share of the bonds, so a formally empty shell has one too.", "Energies are from the Fermi level, and states are counted down to −12 eV, or −17 for Zr 4d and Al 3p. A shell may have gaps between its marks, so its centre is a mean and needn't be a level. Weight in a distant band can pull a mark far out, and the centre too.", "Densities of states are of both spins, and are converged to about 5%, except beside narrow peaks and in dips. Those at the Fermi level are averaged over about 0.1 eV, so beside a steep edge they take in its tail.", "The rest of the states lies in shells that aren't named, such as most elements' outer s, or in no orbital, as between the atoms. Most metals' empty p shells aren't projected on, so their neighbours' counts and shares take in part of that weight.", "These states are calculated without spin–orbit coupling, which would split Ir 5d.", "The remaining notes are on the crystal's structure and ground state.", "r²SCAN puts the magnetic metals Cr, Fe and Co too low in energy beside many of their compounds, so one that has been made can seem unstable, most of all where that element is among its competing phases.", "r²SCAN can give a metal moments that are too large, or that the real one lacks, and can choose the wrong order."], "values": {"filled_shells": {"Zr 4d": {"electrons_per_atom": 3.0, "centre_eV": -2.69, "lower_mark_eV": -5.3, "upper_mark_eV": -0.4}, "Co 3d": {"electrons_per_atom": 8.0, "centre_eV": -1.65, "lower_mark_eV": -3.0, "upper_mark_eV": -0.6}, "Ir 5d": {"electrons_per_atom": 8.0, "centre_eV": -3.23, "lower_mark_eV": -4.6, "upper_mark_eV": -1.6}, "Al 3p": {"electrons_per_atom": 2.3, "centre_eV": -3.1, "lower_mark_eV": -6.3, "upper_mark_eV": -0.5}}, "states_at_the_fermi_level_per_eV_per_atom": 0.44, "mean_states_per_eV_per_atom_in_ranges_from_the_fermi_level": {"−1.5 to 0 eV": 0.75, "−0.3 to 0 eV": 0.6, "0 to 0.3 eV": 0.5, "0 to 1.5 eV": 0.5}, "shares_at_the_fermi_level_percent": {"Zr 4d": 37, "Al 3p": 22, "Co 3d": 17, "Ir 5d": 14, "the rest": 11}, "states_at_the_fermi_level_per_eV_per_atom_of_its_element": {"Zr 4d": 0.48, "Co 3d": 0.65, "Ir 5d": 0.27, "Al 3p": 0.29}}, "structure": {"cell": {"a": 7.078, "c": 3.477}, "sites": [["Zr", "3f", 0.403, 0, 0], ["Co", "1a", 0, 0, 0], ["Ir", "2d", "1/3", "2/3", 0.5], ["Al", "3g", 0.7545, 0, 0.5]], "relaxed_in": "r²SCAN", "starting_structure": "a calculated one from the Open Quantum Materials Database"}, "ground_state": {"method": "r²SCAN", "program": "our DFT code", "energy_above_hull_meV_per_atom": 55, "magnetic_order": "antiferromagnetic"}, "notes_on_the_results": {"notes": ["Within 1.5 eV of the Fermi level the density of states, per eV and atom and averaged over about 0.1 eV, is highest (1.37) at the lower end of that range. Within 1.5 eV of the Fermi level it is lowest (0.17) at +0.65 eV."]}, "run_times": {"this_property": ["Our DFT code, r²SCAN single point with density of states (18 atoms, 6×6×6 k-mesh, 11×11×11 k-mesh for the density of states, spin-polarised): 2.2 min on 16 vCPUs (AMD EPYC)."]}}